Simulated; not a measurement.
{"formula": "La5Ga2Si", "space_group": "I4/mcm", "property": "magnetic ground state among collinear orders", "method": {"name": "r²SCAN", "program": "dft", "known_error": "On metals with no moment on V to Ni or in an f shell in our tests, it told rightly whether a magnet has a net moment or is an antiferromagnet in 4 of 7, gave moments to 7 of 18 that have no magnetic order, and made weak magnets' moments several times too large. Its competing phases and elements may have used any of our builds. Put on one zero, their energies agreed within 0.13 meV per atom in nine of ten, but about one magnetic run in fifty ended in another state."}, "notes": ["The moments are spins alone, and a site's is that within a sphere whose radius is about 0.4 of its atom's shortest bond.", "A label such as La1 counts that element's sites, in the structure's order.", "r²SCAN can give a metal moments that are too large, or that the real one lacks, and can choose the wrong order."], "caution": "Some of these results are doubtful; see the notes after them.", "structure": {"cell": {"a": 8.288, "c": 13.63}, "sites": [["La", "4c", 0, 0, 0], ["La", "16l", 0.1742, 0.6742, 0.1506], ["Ga", "8h", 0.3821, 0.8821, 0], ["Si", "4a", 0, 0, 0.25]], "relaxed_in": "r²SCAN", "starting_structure": "a calculated one from the Alexandria database"}, "values": {"magnetic_order": "ferromagnetic", "kind_of_order_is_decided_in_this_method": true, "net_moment_μB_per_formula_unit": 0.4, "magnetisation_T": 0.02, "site_moments_μB": {"La1": -0.16, "La2": 0.06}, "spin_polarisation_at_fermi_level_percent": -11, "list_of_orders": [{"order": "parallel spins", "energy_meV_per_magnetic_atom": 0}, {"order": "no moments", "energy_meV_per_magnetic_atom": 53}]}, "ground_state": {"method": "r²SCAN", "program": "dft", "energy_above_hull_meV_per_atom": 17}, "notes_on_the_results": {"notes": ["By their coarse meshes of k-points, the list's energies can be several meV off.", "The polarisation is averaged over about 0.1 eV, and is negative since it favours the minority spin.", "This is the lowest state found from eight collinear starts. The list's distances and energies, per magnetic atom, are from rougher runs with fewer k-points, on the structure relaxed from parallel spins. With the two compared states relaxed and with the full k-points, the best other state lies 41 meV per magnetic atom higher. The atoms that count as magnetic here are 1/5 of the La."]}}